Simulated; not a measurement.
{"formula": "Ba2SrAl2P4", "space_group": "C2/m", "property": "Bader charges", "method": {"name": "r²SCAN+rVV10, with Bader's analysis of the density", "program": "our DFT code", "known_error": "In our tests on over 100 crystals, our DFT code's and VASP's mean charges of an element differed by 0.01 e in the median, and by about 0.3 e at most, in perchlorates, where our DFT code's match a calculation with all the electrons."}, "notes": ["Sites are numbered by element in the order of the structure's list, and are given only where an element's atoms differ by 0.05 e or more.", "A Bader charge is not an oxidation state: in a salt it's usually smaller, and in an alloy it also counts how the atoms share the space.", "Our own script averages the atoms' charges, and gives any maximum of the density on a bond between two like atoms of a non-metal or metalloid to those atoms."], "caution": "The crystal's structure or ground state is in some doubt; see the notes after the results.", "values": {"mean_charges_e": {"Ba": 1.35, "Sr": 1.41, "Al": 2.09, "P": -2.07}, "charges_of_unlike_sites_e": {"P1": -2.18, "P2": -1.97}, "mean_basin_volumes_Å3": {"Ba": 28.5, "Sr": 18.3, "Al": 6.9, "P": 36.2}}, "structure": {"cell": {"a": 15.961, "b": 4.06, "c": 7.732, "beta": 111.05}, "sites": [["Ba", "4i", 0.1235, 0, 0.5438], ["Sr", "2a", 0, 0, 0], ["Al", "4i", 0.3275, 0, 0.0269], ["P", "4i", 0.2125, 0, 0.1707], ["P", "4i", 0.4684, 0, 0.2558]], "relaxed_in": "r²SCAN+rVV10", "starting_structure": "a calculated one from the Alexandria database"}, "ground_state": {"method": "r²SCAN+rVV10", "program": "our DFT code", "energy_above_hull_meV_per_atom": 30, "magnetic_order": "none"}, "notes_on_the_results": {"notes": ["The remaining notes are on the crystal's structure and ground state.", "At its size, the gap in r²SCAN+rVV10 is typically 20 to 40% too narrow, by our tests, and can be under half the real one."]}, "run_times": {"this_property": ["Our DFT code, r²SCAN+rVV10 single point with Bader charges (9 atoms, 160 k-points): 20 s on 4 vCPUs (AMD EPYC)."]}}